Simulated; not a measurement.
{"film": "amorphous HfAl₂O₅", "guest": "Zn", "method": "Plane-wave PAW DFT in our DFT code, at Γ, in fixed periodic cells with one added atom of the guest. Many starts were proposed by a learned potential, and r²SCAN found every structure here, with a cutoff of 330 eV, coarse grids and a held total spin. Energies are single points at those structures, with a free spin and the program's search for lower electronic states, in r²SCAN, r²SCAN+rVV10 and PBEsol at 570 eV, and in HSE06 and DD-PBE0 at 510 eV. (The cutoffs are smooth, and the program's warnings quote their upper ends, 10% higher.) Another method may prefer another site, spin or path than r²SCAN's. DD-PBE0 is PBE0 with 1/ε∞ of exact exchange, here 0.3. A full shell with a wide gap was tested for a magnetic state only in r²SCAN. There is no spin–orbit coupling, and no thermal or zero-point term. A cell's highest filled and lowest empty Kohn–Sham levels are given where they lie at the guest, shifted for its images, which can put them outside the gap.", "cells": "The film is modelled by 6 periodic cells, with no surface, which were chosen from 8 for a low energy and a wide gap. First the learned potential PET-MAD-S 1.6 quenched them from the melt at a median rate of about 70 K/ps, with springs to keep hot anions from pairing. r²SCAN, in an earlier build of our DFT code, then aged each by keeping whichever of over 100 local disturbances lowered it, and r²SCAN+rVV10 relaxed it to zero stress. This record uses 2 of them.", "check_against_measurements": "We found no measured energy of solution or charge level to check these against. Ten ions' bonds in silica, two silicate glasses and As₂Se₃ were a mean of 3.7% from those in X-ray absorption, and mostly too long, which missed our mark of 3%. The measured ions have compensating charges nearby, which these lack, and six are in a glass of another composition.", "known_errors": "Cells scatter by a median 0.14 eV, and in 10 trials another seed's first search moved the stablest energy by a mean of 0.15 eV (each about 6% of a typical one), and at worst by 0.65 eV. In cells four times as large, 9 energies at charge +1 moved by a mean of 0.02 eV (about 1%), 16 at +2 by 0.10 eV (2%), and 10 at higher charges by 0.25 eV (5%), and at worst by 0.53 eV. About a tenth of charged sites have a potential that is centred away from the guest, and can be further off. VASP's r²SCAN, at the same structures, differed from 21 energies of solution by a mean of 0.04 eV (1.5%). A search twice as hard found a site over 0.1 eV lower for 16 of 81 charges, and ended that much higher for 3. Real films have rarer and deeper sites, and other defects, than a few small cells do, and their density may differ.", "film_alone": {"atoms_in_a_cell": {"Al": 28, "Hf": 14, "O": 70}, "density_g_per_cm3": 5.83, "r²SCAN_permittivity_at_Γ_as_a_median_of_three_cells": {"static": 13.56, "optical": 3.38}, "gap_at_Γ_eV": {"r²SCAN": 4.77, "r²SCAN+rVV10": 4.72, "PBEsol": 4.12, "HSE06": 5.89, "DD-PBE0": 7.15}}, "definitions": "An energy of solution is that of moving one atom from its own crystal (hcp Zn, relaxed in each semilocal method on a dense mesh), or from the vacuum, to the lowest site found in a cell. Any electrons go to or from the middle of that method's gap. A real contact sets another Fermi level, and each eV higher adds the charge × 1 eV, so a negative energy needn't mean that the metal dissolves. A charge is the whole cell's, and needn't be the guest's oxidation state. Its images are corrected by Kumagai and Oba's scheme. Charges from 0 to +2 were tried. A learned potential relaxed over 100 starts in a cell, in its voids and its bonds, and at each charge r²SCAN relaxed the lowest few and some others. In cell 1 r²SCAN also started from low sites found there for Ga, Ti and Mo. In cell 2 r²SCAN also started from low sites found there for Ta, Ir and Ti. The guest replaces no atom, so a slow reaction with the film could end lower. A charge has values only if r²SCAN leaves no loose electron, hole or spin in the film in at least half of the cells, though the film's own bonds may take up or give a pair of electrons. A level under 0 or over the gap lies in a band. Two of the film's atoms count as bonded up to 0.33 Å over their covalent radii's sum, unless both are Si, Ge, B or P and they share two or more N, O or C neighbours. A bond is listed as broken or made only if their distance also changes by over 0.5 Å, and a metal's contacts with metals, Si or Ge aren't listed.", "stablest_charge_at_mid-gap": {"r²SCAN": "+2", "r²SCAN+rVV10": "+2", "PBEsol": "+2", "HSE06": "+2", "DD-PBE0": "+2"}, "its_mean_energy_of_solution_eV": {"from_its_crystal": {"r²SCAN+rVV10": -0.15, "PBEsol": 0.17}, "from_the_free_atom": {"r²SCAN": -1.46, "r²SCAN+rVV10": -1.84, "PBEsol": -1.42, "HSE06": -1.61, "DD-PBE0": -1.89}}, "mean_charge_levels_over_the_valence_edge_eV": {"r²SCAN": {"+2/0": 3.09}, "r²SCAN+rVV10": {"+2/0": 3.07}, "PBEsol": {"+2/0": 2.65}, "HSE06": {"+2/0": 3.99}, "DD-PBE0": {"+2/0": 4.74}}, "methods_agree_on": {"the_stablest_charge": true, "the_sign_from_its_crystal": false, "the_sign_from_the_free_atom": true}, "by_charge": {"0": {"mean_from_its_crystal_eV": {"r²SCAN": 1.43, "r²SCAN+rVV10": 1.27, "PBEsol": 1.35}, "mean_from_the_free_atom_eV": {"r²SCAN": -0.04, "r²SCAN+rVV10": -0.42, "PBEsol": -0.23, "HSE06": 0.48, "DD-PBE0": 0.45}, "r²SCAN_lowest_sites": {"cell 1": {"from_its_crystal_eV": 1.85, "film's_bonds_changed": {"broken": {"Al–O": 10, "Hf–O": 6}, "made": {"Al–O": 4, "Hf–O": 6}}, "neighbours_Å": "O 2.07, O 2.11, O 2.19, Hf 2.74, Al 2.93", "guest's_Bader_charge_e": 0.26, "cell's_moment_μB": 0, "highest_filled_level": {"over_the_film's_valence_edge_eV": 2.73, "share_on_the_guest": 0.38}, "atoms_within_3.6_Å_of_the_guest_xyz": "O 1.95 -0.64 -0.28; O -0.21 -1.60 -1.35; O -0.11 0.94 -1.98; O 0.11 1.50 2.22; Hf -1.87 1.26 1.56; Al -1.92 -1.74 -0.96; Al 1.40 -2.30 -0.90; Al 0.35 -0.17 2.90; Al -1.85 1.41 -1.81; Al 0.33 -0.70 -2.96; Al 0.69 2.60 -1.46; O 0.45 -1.95 2.40; O -1.96 -2.38 0.64; O -2.68 -0.27 -1.69; O -1.61 -0.49 2.70; O 0.24 3.20 0.18; O -2.41 2.14 -0.30; O 2.35 1.95 -1.09; O 2.20 -0.37 2.69; Al -1.25 -2.33 2.30; Hf 3.51 0.43 -0.53"}, "cell 2": {"from_its_crystal_eV": 1.02, "film's_bonds_changed": {"broken": {"Al–O": 9, "Hf–O": 8}, "made": {"Al–O": 13, "Hf–O": 5}}, "neighbours_Å": "O 2.06, O 2.10, O 2.23, Hf 2.67", "guest's_Bader_charge_e": 0.5, "cell's_moment_μB": 0, "highest_filled_level": {"over_the_film's_valence_edge_eV": 2.46, "share_on_the_guest": 0.31}, "atoms_within_3.6_Å_of_the_guest_xyz": "O -0.21 -1.97 0.56; O -1.35 0.79 1.39; O -0.57 2.05 -0.66; O 0.94 -0.26 2.31; Hf 2.45 0.26 1.03; O 0.13 -1.52 -2.25; Hf 1.38 -2.40 -0.75; Al 1.01 2.82 -0.50; O 1.67 2.32 1.02; Hf -2.50 1.97 0.16; O 2.84 -1.69 0.72; O -3.40 -0.04 -0.02; Hf -0.85 0.33 3.30; Hf 0.67 -2.39 2.38"}}}, "+1": {"mean_from_its_crystal_eV": {"r²SCAN": 0.74, "r²SCAN+rVV10": 0.56, "PBEsol": 0.79}, "mean_from_the_free_atom_eV": {"r²SCAN": -0.74, "r²SCAN+rVV10": -1.12, "PBEsol": -0.8, "HSE06": -0.49, "DD-PBE0": -0.62}, "r²SCAN_lowest_sites": {"cell 1": {"from_its_crystal_eV": 0.95, "charge_correction_in_that_eV": 0.05, "film's_bonds_changed": {"broken": {"Al–O": 10, "Hf–O": 6}, "made": {"Al–O": 4, "Hf–O": 6}}, "neighbours_Å": "O 1.98, O 2.07, O 2.12, O 2.21", "guest's_Bader_charge_e": 0.82, "cell's_moment_μB": 1.0, "guest's_Hirshfeld_moment_μB": 0.3, "highest_filled_level": {"over_the_film's_valence_edge_eV": 2.63, "share_on_the_guest": 0.34}, "atoms_within_3.6_Å_of_the_guest_xyz": "O 1.83 -0.74 -0.22; O -0.21 0.84 -1.88; O -0.35 -1.65 -1.29; O 0.04 1.23 1.84; Al 1.25 -2.40 -0.89; Hf -2.10 1.17 1.57; Al 0.23 -0.29 2.87; Al -2.06 -1.85 -0.99; Al 0.57 2.55 -1.51; Al -1.96 1.36 -1.86; O 0.31 -2.02 2.28; Al 0.19 -0.81 -2.96; O 2.22 1.86 -1.10; O 0.12 3.18 0.12; O -2.46 2.03 -0.31; O -1.74 -0.58 2.65; O -2.78 -0.35 -1.69; O -2.11 -2.46 0.62; Hf 3.38 0.33 -0.58; O 2.08 -0.49 2.73"}, "cell 2": {"from_its_crystal_eV": 0.53, "charge_correction_in_that_eV": 0.08, "film's_bonds_changed": {"broken": {"Al–O": 9, "Hf–O": 8}, "made": {"Al–O": 13, "Hf–O": 5}}, "neighbours_Å": "O 1.92, O 1.99, O 2.06, O 2.42, Hf 2.84", "guest's_Bader_charge_e": 0.98, "cell's_moment_μB": 1.0, "guest's_Hirshfeld_moment_μB": 0.22, "highest_filled_level": {"over_the_film's_valence_edge_eV": 2.08, "share_on_the_guest": 0.26}, "lowest_empty_level": {"over_the_film's_valence_edge_eV": 3.39, "share_on_the_guest": 0.24}, "atoms_within_3.6_Å_of_the_guest_xyz": "O 0.09 -1.88 0.37; O -1.21 0.83 1.34; O -0.34 1.87 -0.80; O 1.11 -0.26 2.13; O 0.35 -1.53 -2.35; Hf 2.69 0.25 0.89; Hf -2.34 1.93 0.04; O 1.84 2.25 0.89; Al 1.19 2.78 -0.63; Hf 1.61 -2.50 -0.92; O -3.18 -0.09 -0.15; Hf -0.67 0.30 3.22; Hf 0.89 -2.40 2.24; O 3.01 -1.71 0.56"}}}, "+2": {"mean_from_its_crystal_eV": {"r²SCAN+rVV10": -0.15, "PBEsol": 0.17}, "mean_from_the_free_atom_eV": {"r²SCAN": -1.46, "r²SCAN+rVV10": -1.84, "PBEsol": -1.42, "HSE06": -1.61, "DD-PBE0": -1.89}, "r²SCAN_lowest_sites": {"cell 1": {"charge_correction_in_that_eV": 0.41, "film's_bonds_changed": {"broken": {"Al–O": 11, "Hf–O": 4}, "made": {"Al–O": 5, "Hf–O": 5}}, "neighbours_Å": "O 1.91, O 2.00, O 2.03, O 2.07, O 2.15", "guest's_Bader_charge_e": 1.34, "cell's_moment_μB": 0, "atoms_within_3.6_Å_of_the_guest_xyz": "O -0.90 -1.43 -0.88; O -0.37 -0.20 1.96; O 1.79 -0.91 -0.25; O 1.12 1.45 -0.97; O -1.27 1.70 0.39; Al 0.27 2.61 0.09; Al -2.04 0.67 1.83; Hf 0.83 -2.51 -0.98; O 1.06 2.17 1.70; Al 0.94 0.78 2.72; Hf 3.10 0.69 -0.76; O -3.20 -0.34 0.76; O 0.30 -3.28 0.94; Hf -2.73 -2.10 -0.50; O -2.51 1.53 -2.04; Al -2.20 2.72 -0.78"}, "cell 2": {"from_its_crystal_eV": 0.05, "charge_correction_in_that_eV": 0.51, "film's_bonds_changed": "none", "neighbours_Å": "O 1.88, O 1.97, O 1.99, O 2.19", "guest's_Bader_charge_e": 1.31, "cell's_moment_μB": 0, "atoms_within_3.6_Å_of_the_guest_xyz": "O 0.53 0.97 1.52; O 1.15 -1.05 -1.22; O -0.90 1.17 -1.33; O -1.79 -1.21 -0.39; Hf -0.32 -2.46 -1.38; O 0.37 -2.87 0.57; Al -2.39 -0.04 -1.78; O 0.30 -0.98 2.85; O -2.33 1.33 1.58; O 2.70 -1.03 1.55; Hf -2.09 2.53 -0.07; O -0.27 3.29 0.32; Hf 1.61 2.67 1.14; Al 1.84 0.04 2.80; O -1.26 -1.17 -2.90; Hf -1.06 0.68 3.13; O 2.05 2.55 -0.81; Hf 0.77 2.05 -2.59; Al 1.96 -2.63 1.47"}}}}, "doubts": ["Some of these results are doubtful; see the notes after them."], "notes_on_the_results": {"doubts": ["At charge 0 in cell 1, the film ends 0.92 eV lower in r²SCAN once the guest is taken out again, and that gain isn't counted.", "At charge +1 in cell 1, the charge may only just stay at the guest, as it didn't in the search's first look, which can have been at another site.", "At charge +1 in cell 1, the film ends 0.92 eV lower in r²SCAN once the guest is taken out again, and that gain isn't counted.", "At charge +2 in cell 1, the film ends 1.29 eV lower in r²SCAN once the guest is taken out again, and that gain isn't counted.", "At charge +2, the cells' sites rank quite differently in PBEsol than in r²SCAN, so the mean there is probably too high, and its levels unsure."]}, "run_times": ["the guest's starting places, by geometry alone, 2 runs: 7 s each on 4 vCPUs (AMD EPYC 9755).", "relaxations with a learned potential, and not DFT, 12 runs (113 atoms): 8 to 29 s each on one shared H100.", "relaxations at each charge, in r²SCAN at the searches' cutoff, in our DFT code, 2 runs (113 atoms): 70 to 74 s each on one H100.", "relaxations at each charge, in r²SCAN at the searches' cutoff, in our DFT code, 7 runs (113 atoms): 261 to 955 s each on 4 vCPUs (AMD EPYC 9755).", "relaxations of the film with the guest taken out, in r²SCAN at the searches' cutoff, in our DFT code, 7 runs (112 atoms): 97 to 269 s each on 4 vCPUs (AMD EPYC 9755).", "single points in r²SCAN, with the search for lower states, in our DFT code, 7 runs (112 atoms): 78 to 307 s each on 8 vCPUs (AMD EPYC 9755).", "single points in r²SCAN, then r²SCAN+rVV10, then PBEsol, with the search for lower states, in our DFT code, 8 runs (112 to 113 atoms): 82 to 509 s each on 8 vCPUs (AMD EPYC, AMD EPYC 9755).", "single points in HSE06, then DD-PBE0, with the search for lower states, in our DFT code, 2 runs (112 atoms): 20 to 22 s each on one H200.", "single points in HSE06, then DD-PBE0, with the search for lower states, in our DFT code, 6 runs (113 atoms): 18 to 47 s each on one H100.", "the free atom in r²SCAN, in our DFT code (1 atoms): 19 s on 8 vCPUs (AMD EPYC).", "the free atom in r²SCAN+rVV10, in our DFT code (1 atoms): 18 s on 8 vCPUs (AMD EPYC).", "the free atom in PBEsol, in our DFT code (1 atoms): 8 s on 8 vCPUs (AMD EPYC).", "the free atom in HSE06, in our DFT code (1 atoms): 29 s on 8 vCPUs (AMD EPYC).", "the free atom in DD-PBE0, in our DFT code (1 atoms): 28 s on 8 vCPUs (AMD EPYC).", "the guest's own crystal, relaxed in r²SCAN, in our DFT code (2 atoms): 11 s on 8 vCPUs (AMD EPYC).", "the guest's own crystal, relaxed in r²SCAN+rVV10, in our DFT code (2 atoms): 12 s on 8 vCPUs (AMD EPYC).", "the guest's own crystal, relaxed in PBEsol, in our DFT code (2 atoms): 8 s on 8 vCPUs (AMD EPYC)."]}